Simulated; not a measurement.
{"title": "HF breaking the Ge–Ge dimer bond of (*Ge)₂(*GeH)GeBr, on Ge(100)-(2×1), with one H on each dimer atom", "sort": "cleavage of a dimer bond", "process": "chemical etching, by neutral molecules or atoms in a vacuum, with no ions, light or solvent", "equation": "(*Ge)₂(*GeH)GeBr + HF(g) → (*Ge)₂GeBrF + *GeH₂", "notation": "A star marks an atom that is bound to the rest of the solid, a dot a dangling bond, and (g) one molecule or atom in the gas.", "surface": "Ge(100)-(2×1), with one H on each dimer atom. On the reacting Ge atom, Br took the place of H.", "molecules": ["HF, hydrogen fluoride"], "series": [{"series": "A molecule breaks one of a surface atom's bonds (the proton's relay: none; the surface: Ge(100)-(2×1), with one H on each dimer atom; the site: 1; the bond: to *GeH (a dimer bond); the atom's end groups: Br; the atom's bonds to the solid: 3)", "what_changes": "the etchant", "here": "HF"}, {"series": "A molecule breaks one of a surface atom's bonds (the etchant: HF; the proton's relay: none; the surface: Ge(100)-(2×1), with one H on each dimer atom; the site: 1; the bond: to *GeH (a dimer bond); the atom's bonds to the solid: 3)", "what_changes": "the atom's end groups", "here": "Br"}, {"series": "A molecule breaks one of a surface atom's bonds (the etchant: HF; the proton's relay: none; the atom's end groups: Br; the atom's bonds to the solid: 3; the kind of bond: one to the solid)", "what_changes": "the surface and its site", "here": "Ge(100)-(2×1), with one H on each dimer atom; site 1; (*Ge)₂(*GeH)GeBr; bond to *GeH (a dimer bond)"}], "method": {"slab": "The slab was cut from the bulk crystal, with 7 atomic layers and an H-capped back. The lowest 2 layers and their H are held. For this record DFT relaxed all but the 32 held atoms of the slab's 80 (Ge₅₆H₂₃Br), in a periodic cell of 11.31 by 11.31 Å at 90° (1.28 nm²) that is 27.5 Å high. The cell's sides and the held atoms' places were set beforehand, with our DFT code, another plane-wave PAW code.", "dft": "Plane-wave PAW DFT in VASP 6.6.1, with a cutoff of 500 eV, a 2×2 mesh of k-points shifted from Γ by 0.5 and 0.5 of a step, Gaussian smearing of 0.01 eV and a dipole correction. Each gas is one molecule in a box, at the same cutoff. The PAW datasets are VASP's Br_GW, F_GW_new, Ge_GW, Ge_d and H_GW, whose projectors are applied in real space on slabs. Of an element's two, the one with the d shell as valence is for its atoms in the bonds that the search named, those that leave, those bound to N, O or F before the step, and a gas's. Structures were converged on r²SCAN+rVV10's own forces, to 0.045 eV/Å unless a doubt says otherwise, by our optimiser, in which a learned potential only chooses the next point. A few later relaxations took BFGS steps instead. Each energy is then a single point from a fresh start, with its total moment held at a whole number. Where a closed shell on a slab had orbitals that polarise easily, or a narrow gap, a start with opposed moments was tried too, and a triplet if that won, if the gap was narrow or, in r²SCAN+rVV10, if one atom had filled and empty levels close together. A molecule with a small gap was tried at other total moments. Other methods began from r²SCAN+rVV10's moments, and on a slab kept an open shell's total. The lowest state is given, and that search can miss a lower one. The values in HSE06-D3(BJ), rev-vdW-DF2 and RPBE are such single points on r²SCAN+rVV10's structures, and not those methods' own minima or saddles. RPBE has no dispersion term, so can put a state that dispersion binds, as it does a large adsorbed molecule, far too high. Short launches in RPBE start each run, seed its spins, and print the charges of r²SCAN+rVV10's orbitals, which they then hold still. Their energies and forces, of which VASP can warn, aren't used. HSE06's exact exchange is on VASP's coarser grid (PRECFOCK = Fast), which by an estimate puts about 1% of such cases off by 0.02 to 0.05 eV, or over 10% of a small value.", "search": "Paths were searched with the potential PET-MAD (PET-MAD-S 1.6, learned from r²SCAN without spin), with D3(BJ) added. From 1 choice of reacting atoms it relaxed 97 poses with the bonds half made, tried to climb from 3 of them to saddles, and drove the bonds from 10 other starts, and found 13 paths, repeats included. 3 of the lowest paths were then tried in DFT. The record gives one that runs downhill from the gas if there is one, and otherwise the lowest, preferring those without side reactions. Each saddle has a negative curvature in DFT, and was followed down on both sides. A lower path, or another reaction altogether, may exist. Any barrier between the gas and the path's start wasn't searched for in DFT. Beside those counts, a second search from 26 new starts, with another learned potential, offered DFT two further paths. The lowest product was also sought by a second search, from new starts. DFT also relaxed an adsorbed form that was built from a like step's. That gave the adsorbed complex.", "clusters": "A value “on a cluster” is the slab's in HSE06-D3(BJ), plus the named method's less HSE06-D3(BJ)'s on H14BrFGe9, which is cut from each structure around the reacting atoms, with H on its 12 cut bonds. A gas is its own cluster. Those runs are PySCF's, all-electron and scalar-relativistic (X2C), with density fitting and no counterpoise correction. The functionals are in x2c-TZVPPall with added diffuse functions, and the VV10 and rVV10 terms are evaluated on densities that were converged without them. Whatever the cluster leaves out, such as most of a molecule's binding by dispersion, stays the hybrid's. As a test of the cut, the change from r²SCAN+rVV10 to HSE06-D3(BJ) in the reaction energy differs by 0.05 eV between cluster and slab, or 12% of that value. In six steps of deposition, ωB97M-V's values on a cluster lay a mean 0.07 eV (6%) from its values on the whole slab in our DFT code, mostly binding more, and 0.19 eV (25%) for one adsorption.", "zero_point_terms": "They are harmonic, from the vibrations of 10 atoms at and around the reacting bonds, with all the others held. DFT's are from central differences of 0.03 Å, which soften the turning of an X–H, so that a free H₂'s or HF's reads up to about 200i cm⁻¹. "}, "known_errors": ["Where 17 saddles from the same search were set against experiments, mostly for small molecules on silicon and metals, r²SCAN+rVV10's energy from the gas was off by 0.38 eV on average (70% of their mean size), and too low in 16. Against seven measured activation energies of eliminations from silanes, halodisilanes and germanes in the gas, r²SCAN+rVV10 with zero-point terms was off by 0.18 eV on average (8%), and missed our mark on the changes between like reactions (0.28 eV off, or about 100% of their mean size). On those molecules ωB97M-V (7%) and CCSD(T) (5%) met our marks. The highest step of one atom's removal didn't predict the measured activation energies of eight whole etches of Si and SiO₂, and missed our mark. Three of those, all by halogens or their atoms, had a stage for which no path to a stable product was found, and the other five were off by 0.8 eV on average (about 80%). These checks, and any counts of repeated searches, are from calculations in our DFT code, another code. The quickest 26 of 28 steps that were searched afresh in both codes had the same sort of outcome, though in one a search found only a part of the path. Their r²SCAN+rVV10 barriers and other energies differed by a mean 0.018 eV (under 2%), and by at most 0.05 eV but for two reaction energies (0.13 and 0.28 eV), whose searches probably found different products. The other 2 weren't compared.", "In a random 44 steps with a whole barrier, a harder search from another seed moved that by a mean 0.04 eV (3%), and lowered no highest saddle by over 0.05 eV, but in two it found only a barrier 0.3 or 0.5 eV (5 or 48%) higher. Of eight with a partial or stray path, it lowered one by 1.05 eV (75% of those barriers' mean). Of 11 with no barrier, it gave a saddle in one. ", "Energies are electronic ones, extrapolated to no smearing, with no zero-point, thermal or entropy terms and no spin–orbit coupling. They hold for this slab and coverage, and the slab's size wasn't varied for this case."], "reacting_bonds": {"mechanism_searched": "The reacting Ge atom gains F, and the Ge atom from which it parts gains H.", "site_and_mechanism": "directly", "bonds_to_form": ["Ge49–F81", "Ge52–H82"], "bonds_to_break": ["F81–H82", "Ge49–Ge52"]}, "outcome": "One saddle was found on the path.", "values": [{"quantity": "barrier", "definition": "The energy of the saddle less that of the adsorbed complex. The path itself starts 0.06 eV above the latter, and no barrier between those two was calculated.", "eV": {"r²SCAN+rVV10": 1.63, "HSE06-D3(BJ)": 1.72, "rev-vdW-DF2": 1.47, "RPBE": 1.66, "ωB97M-V on a cluster": null}, "agreement": "The slab's 3 methods with dispersion span 0.25 eV, or 15% of r²SCAN+rVV10's value.", "zero_point_term_to_add_eV": {"r²SCAN+rVV10": -0.08}}, {"quantity": "saddle's energy from the gas", "definition": "The energy of the saddle less that of the reactants apart. It's negative where the saddle lies below the gas's level.", "eV": {"r²SCAN+rVV10": 1.2, "HSE06-D3(BJ)": 1.35, "rev-vdW-DF2": 1.07, "RPBE": 1.57, "ωB97M-V on a cluster": 1.4}, "agreement": "The slab's 3 methods with dispersion agree on the sign, and span 0.28 eV, or 23% of r²SCAN+rVV10's value. RPBE, without dispersion, has the same sign as r²SCAN+rVV10.", "zero_point_term_to_add_eV": {"r²SCAN+rVV10": -0.03}}, {"quantity": "reverse barrier", "definition": "The energy of the saddle less that of the path's end.", "eV": {"r²SCAN+rVV10": 1.59, "HSE06-D3(BJ)": 1.59, "rev-vdW-DF2": 1.37, "RPBE": 1.41, "ωB97M-V on a cluster": 1.83}, "agreement": "The slab's 3 methods with dispersion span 0.22 eV, or 14% of r²SCAN+rVV10's value.", "zero_point_term_to_add_eV": {"r²SCAN+rVV10": -0.04}}, {"quantity": "adsorption energy", "definition": "The energy of the adsorbed complex less that of the reactants apart. It's negative where the gas binds, before it reacts. Only places near the reacting sites were searched.", "eV": {"r²SCAN+rVV10": -0.43, "HSE06-D3(BJ)": -0.37, "rev-vdW-DF2": -0.39, "RPBE": -0.09, "ωB97M-V on a cluster": null}, "agreement": "The slab's 3 methods with dispersion agree on the sign, and span 0.06 eV, or 14% of r²SCAN+rVV10's value. RPBE, without dispersion, has the same sign as r²SCAN+rVV10.", "zero_point_term_to_add_eV": {"r²SCAN+rVV10": 0.05}}, {"quantity": "reaction energy", "definition": "The energy of the path's end less that of the reactants apart. It's negative where the step releases energy. The product is the minimum in which this path ends, and may not be the lowest.", "eV": {"r²SCAN+rVV10": -0.39, "HSE06-D3(BJ)": -0.24, "rev-vdW-DF2": -0.3, "RPBE": 0.16, "ωB97M-V on a cluster": -0.43}, "agreement": "The slab's 3 methods with dispersion agree on the sign, and span 0.15 eV, or 38% of r²SCAN+rVV10's value. RPBE, without dispersion, has the opposite sign to r²SCAN+rVV10.", "zero_point_term_to_add_eV": {"r²SCAN+rVV10": 0.01}}], "rate_constants": {"about": "log₁₀ of rates in s⁻¹ over one saddle at one site, by harmonic transition-state theory. Each takes its method's energies, and r²SCAN+rVV10's quantum vibrations of the atoms that the zero-point terms cover, with those under 50 cm⁻¹ raised to that. The spread is that of the methods with dispersion. It isn't the whole error, since tunnelling, other paths, anharmonic motion and the other atoms' entropy are left out. None is given where a barrier is too low for the theory, or from a molecule that the method binds by under 3kT. They haven't been checked against measurements, and aren't rates of growth or etching.", "tables": [{"of": "From the gas over the saddle. It's for a free site and an ideal gas at 1 Torr, and holds while adsorbed molecules mostly desorb again. None is given where they would mostly fill the site.", "rates": [{"celsius": 25, "log10_per_second": {"r²SCAN+rVV10": -16.4, "HSE06-D3(BJ)": -19.0, "rev-vdW-DF2": -14.3, "RPBE": -22.7, "ωB97M-V on a cluster": -19.8}, "spread_in_decades": 5.5}, {"celsius": 250, "log10_per_second": {"r²SCAN+rVV10": -8.0, "HSE06-D3(BJ)": -9.5, "rev-vdW-DF2": -6.8, "RPBE": -11.6, "ωB97M-V on a cluster": -9.9}, "spread_in_decades": 3.1}, {"celsius": 600, "log10_per_second": {"r²SCAN+rVV10": -3.4, "HSE06-D3(BJ)": -4.3, "rev-vdW-DF2": -2.7, "RPBE": -5.5, "ωB97M-V on a cluster": -4.6}, "spread_in_decades": 1.9}]}, {"of": "From the adsorbed complex over the saddle. The molecule can desorb instead, so this doesn't rank gases by how readily they react.", "rates": [{"celsius": 25, "log10_per_second": {"r²SCAN+rVV10": -13.9, "HSE06-D3(BJ)": -15.4, "rev-vdW-DF2": -11.1, "RPBE": null}, "spread_in_decades": 4.3}, {"celsius": 250, "log10_per_second": {"r²SCAN+rVV10": -2.6, "HSE06-D3(BJ)": -3.5, "rev-vdW-DF2": -1.0, "RPBE": null}, "spread_in_decades": 2.5}, {"celsius": 600, "log10_per_second": {"r²SCAN+rVV10": 3.4, "HSE06-D3(BJ)": 2.9, "rev-vdW-DF2": 4.4, "RPBE": null}, "spread_in_decades": 1.5}]}, {"of": "Backwards from the path's end over the saddle.", "rates": [{"celsius": 25, "log10_per_second": {"r²SCAN+rVV10": -13.4, "HSE06-D3(BJ)": -13.5, "rev-vdW-DF2": -9.8, "RPBE": -10.4, "ωB97M-V on a cluster": -17.4}, "spread_in_decades": 7.6}, {"celsius": 250, "log10_per_second": {"r²SCAN+rVV10": -2.0, "HSE06-D3(BJ)": -2.0, "rev-vdW-DF2": 0.1, "RPBE": -0.3, "ωB97M-V on a cluster": -4.3}, "spread_in_decades": 4.4}, {"celsius": 600, "log10_per_second": {"r²SCAN+rVV10": 4.1, "HSE06-D3(BJ)": 4.1, "rev-vdW-DF2": 5.3, "RPBE": 5.1, "ωB97M-V on a cluster": 2.7}, "spread_in_decades": 2.6}]}]}, "notes": ["A separate search over sites and conformers found no product of this equation alone that lies more than 0.05 eV below this path's.", "ωB97M-V on a cluster gave no energy for the adsorbed complex. That calculation wasn't run."], "states": {"about": "All of these are r²SCAN+rVV10's, unless a key names another method. An atom's number is its place in the cell, and a bonded neighbour is any atom within about 1.3 times the sum of the covalent radii, which at a saddle can be a mere contact. Energies count from the surface before the step, with any arriving gas far away. An imaginary wavenumber is from DFT's curvature along a direction that the optimiser's model gave, so its size is roughly a lower limit. Stiff vibrations are the harmonic ones above 1300 cm⁻¹, of the atoms around the reacting bonds alone. A slab's gap and edges are those of the whole thin slab at its k-points, surface states and underside included, so they aren't the material's own. Those points omit Γ, so they can overstate even the slab's gap, and serve only to compare states. Where a molecule has no bound empty level, its LUMO is a state of its box. The dipole is the whole cell's, and is positive where its positive end is on top. Bader's charges are left out where their basins were doubtful, and on a slab with covalent bonds between like atoms, where their signs can mislead. Hirshfeld's are on another scale, and are usually several times smaller. ", "in_order": [{"state": "the surface before the step", "is": "a minimum", "lengths_Å": {"Ge49–Ge52": 2.51}, "stiff_vibrations_per_cm": [2065], "bonded_neighbours_Å": {"Ge49": "Br80 2.35, Ge41 2.45, Ge42 2.45, Ge52 2.51", "Ge52": "H75 1.54, Ge45 2.45, Ge44 2.45, Ge49 2.51"}, "hirshfeld_charges_e": {"Ge49": 0.08, "Ge52": 0.06}, "gap_eV": {"r²SCAN+rVV10": 1.39, "HSE06-D3(BJ)": 1.75}, "band_edges_from_the_vacuum_eV": {"r²SCAN+rVV10": {"highest_filled": -5.21, "lowest_empty": -3.82}, "HSE06-D3(BJ)": {"highest_filled": -5.41, "lowest_empty": -3.66}}, "dipole_e_Å": -0.23}, {"state": "the arriving gas", "is": "a molecule of HF", "lengths_Å": {"F81–H82": 0.92}, "stiff_vibrations_per_cm": [4055], "bonded_neighbours_Å": {"F81": "H82 0.92", "H82": "F81 0.92"}, "hirshfeld_charges_e": {"F81": -0.22, "H82": 0.22}, "homo_lumo_gap_eV": {"r²SCAN+rVV10": 9.72, "HSE06-D3(BJ)": 10.73}}, {"state": "the adsorbed complex", "is": "a minimum off the path, the lowest that was found with the gas whole, which may lie at another site", "energy_eV": -0.43, "lengths_Å": {"F81–H82": 0.94, "H82–Br80": 2.21, "F81–Ge46": 3.18}, "stiff_vibrations_per_cm": [2064, 3522], "bonded_neighbours_Å": {"Ge46": "Ge54 2.44, Ge53 2.45, Ge38 2.45, Ge33 2.48", "Br80": "Ge49 2.40", "F81": "H82 0.94", "H82": "F81 0.94"}, "hirshfeld_charges_e": {"Ge46": 0.01, "Br80": -0.09, "F81": -0.19, "H82": 0.12}, "gap_eV": {"r²SCAN+rVV10": 1.4, "HSE06-D3(BJ)": 1.75}, "dipole_e_Å": -0.18}, {"state": "the path's start", "is": "a minimum", "energy_eV": -0.37, "lengths_Å": {"Ge49–F81": 3.54, "Ge52–H82": 3.42, "F81–H82": 0.94, "Ge49–Ge52": 2.51}}, {"state": "the saddle", "is": "a saddle", "energy_eV": 1.2, "lengths_Å": {"Ge49–F81": 2.21, "Ge52–H82": 2.0, "F81–H82": 1.02, "Ge49–Ge52": 3.31}, "angles_deg": {"H82–F81–Ge49": 85, "Ge52–Ge49–F81": 62, "F81–H82–Ge52": 167, "Ge49–Ge52–H82": 45}, "stiff_vibrations_per_cm": [1980, 2106], "bonded_neighbours_Å": {"Ge49": "F81 2.21, Br80 2.35, Ge41 2.45, Ge42 2.47", "Ge52": "H75 1.56, Ge45 2.43, Ge44 2.43", "F81": "H82 1.02, Ge49 2.21", "H82": "F81 1.02"}, "hirshfeld_charges_e": {"Ge49": 0.2, "Ge52": -0.01, "F81": -0.15, "H82": 0.07}, "gap_eV": {"r²SCAN+rVV10": 1.11, "HSE06-D3(BJ)": 1.49}, "dipole_e_Å": -0.25}, {"state": "the path's end", "is": "a minimum", "energy_eV": -0.39, "lengths_Å": {"Ge49–F81": 1.77, "Ge52–H82": 1.52, "F81–H82": 2.4, "Ge49–Ge52": 4.31}, "stiff_vibrations_per_cm": [2040, 2146], "bonded_neighbours_Å": {"Ge49": "F81 1.77, Br80 2.33, Ge42 2.43, Ge41 2.43", "Ge52": "H82 1.52, H75 1.55, Ge45 2.44, Ge44 2.44", "F81": "Ge49 1.77", "H82": "Ge52 1.52"}, "hirshfeld_charges_e": {"Ge49": 0.24, "Ge52": 0.12, "F81": -0.22, "H82": -0.05}, "gap_eV": {"r²SCAN+rVV10": 1.48, "HSE06-D3(BJ)": 1.85}, "dipole_e_Å": -0.25}]}, "structures": {"about": "Positions in Å of the reacting groups and the atoms that hold them, with the vacuum along +z. The minima and saddles are r²SCAN+rVV10's. The slab is periodic in its plane, so two bonded atoms may be printed a cell apart.", "the path's start": "Ge41 4.28 4.14 14.03; Ge42 7.17 7.03 13.99; Ge44 6.98 1.48 14.05; Ge45 9.82 4.32 14.02; Ge49 6.21 5.12 15.18; Ge52 7.98 3.34 15.29; H75 8.34 3.04 16.75; Br80 5.64 5.80 17.40; F81 5.68 2.66 17.67; H82 5.65 3.60 17.78", "the saddle": "Ge41 4.24 4.10 13.98; Ge42 7.23 7.05 13.99; Ge44 7.04 1.50 14.04; Ge45 9.82 4.29 14.03; Ge49 5.80 5.48 15.25; Ge52 8.16 3.17 15.41; H75 9.01 2.35 16.43; Br80 4.56 6.95 16.59; F81 6.05 4.41 17.17; H82 6.83 3.94 16.70", "the path's end": "Ge41 4.22 4.15 13.98; Ge42 7.17 7.10 13.98; Ge44 7.03 1.46 14.06; Ge45 9.85 4.29 14.05; Ge49 5.72 5.60 15.23; Ge52 8.76 2.55 15.38; H75 9.85 1.46 15.42; Br80 4.66 6.67 17.01; F81 6.81 4.51 16.10; H82 8.43 2.89 16.82"}, "run_times": ["search for the step's paths with the learned potential PET-MAD and D3(BJ) (82 atoms): 1,665 s on 16 vCPUs (AMD EPYC).", "starts for a second search with the learned potential PET-MAD and D3(BJ) (82 atoms): 326 s on 8 vCPUs (AMD EPYC).", "searches for saddles and their ends with a learned potential, and not DFT (82 atoms): 40 s on one shared H100.", "single points on a second search's paths with the learned potential PET-MAD and D3(BJ) (82 atoms): 61 s on 4 vCPUs (AMD EPYC).", "search for the lowest product with the learned potential PET-MAD and D3(BJ) (82 atoms): 115 s on 16 vCPUs (Intel Xeon).", "first guesses at the step's saddles with the learned potential PET-MAD and D3(BJ) (82 atoms): 161 s on 16 vCPUs (Intel Xeon).", "relaxations with a learned potential, and not DFT (82 atoms): 44 s on one shared H100.", "checks of the proposed structures with the learned potential PET-MAD and D3(BJ) (82 atoms): 16 s on 8 vCPUs (Intel Xeon).", "single points of a molecule or a capped cluster in HSE06-D3(BJ), ωB97M-V, r²SCAN+rVV10, in a triple-zeta basis, in PySCF (23 atoms): 502 s on 16 vCPUs (Intel Xeon).", "single points of a molecule or a capped cluster in HSE06-D3(BJ), ωB97M-V, r²SCAN+rVV10, in a triple-zeta basis, in PySCF (2 atoms): 10 s on 8 vCPUs (AMD EPYC).", "single points of a molecule or a capped cluster in HSE06-D3(BJ), ωB97M-V, r²SCAN+rVV10, in a triple-zeta basis, in PySCF, 2 runs (25 atoms): 369 to 408 s each on 32 vCPUs (Intel Xeon)."]}